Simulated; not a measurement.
{"formula": "Ba6HfO8", "space_group": "Fm-3m", "property": "electronic permittivity and Born charges", "method": {"name": "HSE06 perturbation theory, with the ions held, on the structure from r²SCAN", "program": "dft", "known_error": "In our tests of HSE06 on 19 crystals without moments, the electronic permittivity was typically 2% from the measured one, and at worst 35% too low."}, "notes": ["The indices and the reflectance, at normal incidence, hold well below the gap and above the vibrations, and the polarisability is by Clausius and Mossotti's relation.", "Tensors have x along a and y in the plane of a and b, and a Born tensor is that of the atom at its site's listed position, with a row for each direction of the field. An element's sites are numbered in the structure's order.", "The structure's stability wasn't tested in HSE06.", "The values leave out spin–orbit coupling.", "The remaining notes are on the crystal's structure and ground state.", "The gap in r²SCAN is typically 20 to 30% too narrow, by our tests."], "structure": {"cell": {"a": 10.761}, "sites": [["Ba", "24d", 0, 0.25, 0.25], ["Hf", "4a", 0, 0, 0], ["O", "8c", 0.25, 0.25, 0.25], ["O", "24e", 0.1992, 0, 0]], "relaxed_in": "r²SCAN", "starting_structure": "a calculated one from the Alexandria database"}, "values": {"electronic_permittivity": 3.43, "refractive_index": 1.85, "principal_refractive_indices": [1.851, 1.851, 1.851], "birefringence": 0.0, "reflectance_below_the_gap": 0.089, "electronic_polarisability_Å3_per_formula_unit": 33.3, "electronic_permittivity_tensor": [[3.43, 0, 0], [0, 3.43, 0], [0, 0, 3.43]], "born_charges_e": [{"site": "Ba", "mean": 2.68, "tensor": [[2.79, 0, 0], [0, 2.63, 0.85], [0, 0.85, 2.63]]}, {"site": "Hf", "mean": 4.46}, {"site": "O1", "mean": -2.69}, {"site": "O2", "mean": -2.53, "tensor": [[-2.83, 0, 0], [0, -2.38, 0], [0, 0, -2.38]]}]}, "ground_state": {"method": "r²SCAN", "program": "dft", "energy_above_hull_meV_per_atom": 67, "magnetic_order": "none"}, "run_times": {"this_property": ["HSE06 single point (15 atoms, 16 k-points): 9 s on 16 vCPUs (AMD EPYC).", "HSE06 DFPT permittivity and Born charges with their ground state (15 atoms, 16 k-points): 91 s on 16 vCPUs (AMD EPYC).", "Together these used 27 vCPU-minutes."]}}